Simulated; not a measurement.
{"material": "Pd(001) on KTaO₃(110) (cubic perovskite structure)", "family": "metal films on oxides and halides", "design": {"metal": "Pd(001)", "substrate": "KTaO3(110)"}, "interface": "Pd(001) on KTaO₃(110) (cubic perovskite structure)", "metal_structure": "fcc", "model": "A clean film on a clean face, at 0 K. It is strained to a common cell with at least six of its atoms to a layer, and never to a smaller one or a multiple of that, even where the two lattices match, so it usually meets the face at many different sites. The work of adhesion is the work to part them, or twice the metal's surface energy if that is less. The contact angle follows from it by the Young–Dupré equation.", "method": "r²SCAN+rVV10 with PAW at 450 eV, in the DFT code. The learned potential PET-MAD searched for the face's reconstruction and the film's placing, and DFT relaxed the lowest that it found, with the ceramic's lower half held and the film's outer layers rigid. There is no dipole correction. Each material's crystal and surface energy, and an insulator's band edges, were calculated once beforehand, and aren't among this design's timed runs.", "check_against_measurements": {"summary": "The work of adhesion was compared with published wetting, mostly read at second hand (Harding 1970, Ogino 1973, Li 1992, Gladkikh 2015, and others). Nearly all is of liquid drops, whose works were divided by 0.78, the median ratio of the liquids' measured tensions to the calculated surface energies. On 46 pairs, changes were 0.73 J/m² off, against 0.84 for predicting none, but changes of substrate alone were no better than predicting none, and Fe, Co and Ni on silica came out about 1 J/m² too low. So the least change is supported only for a change of metal. A single contact angle, fitted to all pairs, does better, at 0.60. Pairs that reacted in the laboratory were left out, though some are allowed here, such as Ti on MgO. The angle was not scored, and the height and the barrier are unchecked. Three pairs that were found later, on Y₂O₃ and BaTiO₃, were missed by 0.4 to 0.6 J/m², and leave those figures nearly as they are. Only 16 of the listed crystals were compared, so the rest are unchecked, as are films of Sb, Bi and compounds.", "properties": {"work of adhesion": {"bar": "missed, with an error in a change of 0.73 J/m² where at most 0.45 was allowed, and 73% of signs right where 80% were needed", "least_change_taken_as_resolved": "0.8 J/m²"}}, "failed": {"a work of adhesion's change between two substrates": "an error in a change of 0.68 J/m², against a bar of 0.45 and 0.60 for predicting no change"}}, "warnings": ["This face is polar, so half of its outermost plane was moved to the slab's other side. A real one may be compensated otherwise.", "A barrier below about 1 eV may be no barrier at all, since r²SCAN's Fermi level stops near its own conduction edge, which lies up to 0.8 eV below HSE06's.", "There is no Hubbard U, and no spin unless the metal is a magnet, so electrons that pass to the oxide's cations are poorly described."], "work_of_adhesion_J_per_m2": 1.07, "work_to_part_J_per_m2": 1.07, "work_to_part_before_sides_relax_J_per_m2": 1.31, "work_to_part_by_PET_MAD_J_per_m2": 0.66, "given_back_as_sides_relax_J_per_m2": {"film": 0.06, "ceramic": 0.19}, "contact_angle_degrees": 119, "metal_surface_energy_J_per_m2": 2.1, "ceramic_surface_energy_mean_of_both_faces_J_per_m2": 1.57, "first_layer_above_highest_ceramic_atom_angstrom": 1.76, "first_layer_to_nearest_ceramic_atom": {"Pd–O": {"least_angstrom": 2.03, "mean_angstrom": 2.62, "film_atoms": 6, "film_atoms_near_the_least": 2, "near_means_within_angstrom": 0.35}, "Pd–K": {"least_angstrom": 3.13, "mean_angstrom": 3.39, "film_atoms": 6, "film_atoms_near_the_least": 4, "near_means_within_angstrom": 0.35}, "Pd–Ta": {"least_angstrom": 3.08, "mean_angstrom": 3.54, "film_atoms": 6, "film_atoms_near_the_least": 2, "near_means_within_angstrom": 0.35}}, "in_the_top_angstrom_of_a_cell_of_the_bare_face": "1 O and 1 K", "area_angstrom2": 44.8, "film_principal_strains": [0.023, -0.0356], "angle_as_laid_between_film_shortest_in_plane_bond_and_face_shortest_repeat_degrees": 0.0, "k_mesh": [5, 3, 1], "ceramic_HSE06_gap_on_its_mesh_eV": 3.6, "barrier_definition": "The bulk's HSE06 conduction edge, lined up on the electrostatic potential at the slab's middle atoms, less the slab's r²SCAN+rVV10 Fermi level. The range is the span of those atoms' line-ups. That span is between single sites of a thin, relaxed slab, and isn't the mean's error. In 173 test designs the innermost atoms alone moved the mean by at most about 0.25 eV.", "bulk_HSE06_and_r2SCAN_edges_seconds_on_16_CPUs": 7, "crystals": ["KTaO₃ is indexed in Pm-3m, with a = 3.981 Å, as DFT relaxed it. It started from the Crystallography Open Database's entry 2102087, which PET-MAD relaxed first."], "structure_relaxed_by_PET_MAD": {"cell_angstrom": [[-5.63, 0.0, 0.0], [0.0, -7.962, 0.0], [0.0, 0.0, 27.064]], "elements": ["O", "O", "K", "K", "Ta", "Ta", "O", "O", "O", "O", "O", "O", "K", "K", "Ta", "Ta", "O", "O", "O", "O", "O", "O", "K", "K", "Ta", "Ta", "O", "O", "O", "O", "Pd", "Pd", "Pd", "Pd", "Pd", "Pd", "Pd", "Pd", "Pd", "Pd", "Pd", "Pd", "Pd", "Pd", "Pd", "Pd", "Pd", "Pd", "Pd", "Pd", "Pd", "Pd", "Pd", "Pd"], "positions_angstrom": [[-1.664, -1.99, 5.5], [-1.664, -5.971, 5.5], [-0.127, -3.981, 6.348], [-0.127, -7.962, 6.348], [-2.76, -1.991, 6.911], [-2.76, -5.972, 6.911], [-3.111, -3.981, 6.815], [-3.111, -7.962, 6.815], [-1.571, -1.99, 8.311], [-1.571, -5.971, 8.311], [-4.484, -1.99, 8.116], [-4.484, -5.971, 8.116], [-2.815, -3.981, 9.638], [-2.815, 0.0, 9.638], [0.0, -1.99, 9.638], [0.0, -5.971, 9.638], [0.0, -3.981, 9.638], [0.0, 0.0, 9.638], [-4.418, -1.986, 11.138], [-4.422, -5.978, 11.142], [-1.556, -1.986, 11.022], [-1.561, -5.979, 11.017], [-0.06, -3.986, 12.696], [-0.074, -7.965, 12.725], [-2.782, -1.996, 12.412], [-2.787, -5.974, 12.411], [-3.044, -3.982, 12.449], [-3.041, -7.964, 12.495], [-1.587, -2.021, 13.8], [-1.584, -5.948, 13.789], [-6.571, -8.014, 15.775], [-6.518, -5.362, 15.636], [-6.535, -10.667, 15.636], [-9.406, -8.008, 15.664], [-9.403, -5.362, 15.587], [-9.414, -10.654, 15.604], [-8.02, -9.351, 17.654], [-8.018, -6.674, 17.652], [-8.051, -4.033, 17.623], [-5.173, -9.35, 17.66], [-5.171, -6.676, 17.657], [-5.254, -4.032, 17.574], [-6.613, -8.014, 19.618], [-6.613, -5.36, 19.618], [-6.613, -10.668, 19.618], [-9.428, -8.014, 19.618], [-9.428, -5.36, 19.618], [-9.428, -10.668, 19.618], [-8.021, -9.341, 21.564], [-8.021, -6.687, 21.564], [-8.021, -4.033, 21.564], [-5.206, -9.341, 21.564], [-5.206, -6.687, 21.564], [-5.206, -4.033, 21.564]]}, "structure_relaxed_by_DFT": {"cell_angstrom": [[-5.63, 0.0, 0.0], [0.0, -7.962, 0.0], [0.0, 0.0, 27.064]], "elements": ["O", "O", "K", "K", "Ta", "Ta", "O", "O", "O", "O", "O", "O", "K", "K", "Ta", "Ta", "O", "O", "O", "O", "O", "O", "K", "K", "Ta", "Ta", "O", "O", "O", "O", "Pd", "Pd", "Pd", "Pd", "Pd", "Pd", "Pd", "Pd", "Pd", "Pd", "Pd", "Pd", "Pd", "Pd", "Pd", "Pd", "Pd", "Pd", "Pd", "Pd", "Pd", "Pd", "Pd", "Pd"], "positions_angstrom": [[-1.664, -1.99, 5.5], [-1.664, -5.971, 5.5], [-0.127, -3.981, 6.348], [-0.127, -7.962, 6.348], [-2.76, -1.991, 6.911], [-2.76, -5.972, 6.911], [-3.111, -3.981, 6.815], [-3.111, -7.962, 6.815], [-1.571, -1.99, 8.311], [-1.571, -5.971, 8.311], [-4.484, -1.99, 8.116], [-4.484, -5.971, 8.116], [-2.815, -3.981, 9.638], [-2.815, 0.0, 9.638], [0.0, -1.99, 9.638], [0.0, -5.971, 9.638], [0.0, -3.981, 9.638], [0.0, 0.0, 9.638], [-4.397, -1.993, 11.114], [-4.4, -5.969, 11.116], [-1.579, -1.98, 10.969], [-1.583, -5.981, 10.963], [-0.016, -3.981, 12.547], [-0.024, -7.962, 12.527], [-2.75, -1.99, 12.433], [-2.752, -5.972, 12.431], [-2.976, -3.98, 12.467], [-3.025, -7.963, 12.506], [-1.372, -1.958, 13.64], [-1.364, -6.005, 13.624], [-6.557, -7.998, 15.523], [-6.465, -5.334, 15.463], [-6.474, -10.665, 15.462], [-9.398, -8.003, 15.387], [-9.369, -5.357, 15.282], [-9.372, -10.65, 15.293], [-7.998, -9.338, 17.384], [-7.998, -6.665, 17.383], [-7.997, -4.022, 17.36], [-5.128, -9.33, 17.404], [-5.128, -6.674, 17.404], [-5.171, -4.02, 17.364], [-6.577, -8.002, 19.34], [-6.577, -5.348, 19.34], [-6.577, -10.656, 19.34], [-9.392, -8.002, 19.34], [-9.392, -5.348, 19.34], [-9.392, -10.656, 19.34], [-7.985, -9.329, 21.286], [-7.985, -6.675, 21.286], [-7.985, -4.021, 21.286], [-5.17, -9.329, 21.286], [-5.17, -6.675, 21.286], [-5.17, -4.021, 21.286]]}, "run_times": ["search of a film's placings with PET-MAD (54 atoms): 55 s on 16 vCPUs (AMD EPYC).", "r²SCAN+rVV10 relaxation of a slab, 5 runs (24 to 54 atoms): 19 to 220 s each on 16 vCPUs (AMD EPYC, Intel Xeon).", "r²SCAN+rVV10 levels of a slab (54 atoms): 31 s on 16 vCPUs (AMD EPYC)."]}